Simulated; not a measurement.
{"subject": "Segregation of Zr in place of Hf, at charge 0, to the (100) twin boundary of HfO2 (monoclinic)", "series": ["Guests in place of Hf at the (100) twin boundary of HfO2 (monoclinic), in which the guest or its charge changes", "Zr in place of Hf, at charge 0, at the grain boundaries of HfO2 (monoclinic), in which the boundary changes"], "method": "Plane-wave PAW r²SCAN, at a cutoff of 540 eV, with no spin–orbit coupling, zero-point energy or entropy. The periodic cell has 288 sites and one guest for every 1.10 nm² of the boundary, 10.6 Å from its images. Its size is fixed, and its second boundary is 15.1 Å away. The learned potential PET-MAD proposed forms at the boundary from 24 starts. r²SCAN relaxed 2 of those forms, mostly the likeliest to be lowest, and then 3 distortions of its lowest. The perfect crystal, in a cell of 240 sites, was searched likewise. Throughout, the perfect crystal included, the guest replaces one Hf atom. It may prefer another sort of site, which isn't compared here. A guest beside a vacancy wasn't tried, and a large one may lie lower there. Relaxations ran to 0.015 eV/Å, looser than the program's default, on 2 k-points with a Gaussian smearing of 0.01 eV. Each energy is a single point, with a search for lower electronic states, extrapolated to no smearing. The other cells' meshes are about as dense. The other methods are such single points on r²SCAN's lowest structures, scaled to their own volume of HfO2: HSE06 (510 eV, lengths × 1), DD-PBE0 (510 eV, lengths × 1.001) and PBEsol (510 eV, lengths × 0.9974). DD-PBE0 is the dielectric-dependent hybrid, with 22.0% of exact exchange, from r²SCAN's ε∞ of the crystal. The hybrids' search is the program's lighter one, without its test of stability. Levels are one-electron energies, averaged over the k-points and counted from the perfect crystal's valence edge in the same method. Up to four near the gap are listed, if they lie in it or have a fifth of their weight near the guest. Neighbours are an element's atoms up to 1.25 times as far as its nearest. A segregation energy is a form's energy less that of the guest's lowest form in the perfect crystal, so a negative one means that the boundary binds it. Whether the guest would dissolve or precipitate isn't tested.", "known_errors": "In our tests on 5 cases in oxides, twice the area moved the lowest segregation energy by 0.07 eV on average (12% of the mean size, and at most 0.29 eV). Harder searches on other potentials found a form over 0.05 eV lower, in the bulk or at the boundary, in none of 12 random cases.", "lab_check": "Our segregation energies in oxides have no lab check, as we found no usable measurement.", "clean_boundary": {"method": "r²SCAN", "crystal": "monoclinic", "disorientation_deg": 180.0, "energy_J_m2": 0.073, "excess_volume_A": 0.02, "work_of_separation_J_m2": 3.77, "roomiest_hole_radius_A": 2.03, "roomiest_hole_radius_in_the_bulk_A": 2.03, "repeat_in_coincidence_cells": 1, "found_by": "A search of 1,603 trials on interatomic potentials, ranked by the learned PET-MAD, varied the grains' slide, the boundary's number of atoms and its repeat, at the crystal's composition. r²SCAN relaxed the lowest candidates, and this is the lowest of those that ended soundly, or the simplest that ties with it."}, "gap_of_the_perfect_crystal_eV": {"r²SCAN": 4.59, "HSE06": 5.68, "DD-PBE0": 6.15, "PBEsol": 4.0}, "in_the_perfect_crystal": [{"form": "in place of Hf", "r²SCAN": {"site_without_the_guest": {"neighbours": "7 O at a mean 2.15 Å", "Voronoi_volume_A3": 9.2}, "guest_to_neighbours_A": {"O": [2.05, 2.06, 2.15, 2.15, 2.18, 2.25, 2.26]}, "guest_Voronoi_volume_A3": 9.4, "largest_move_of_the_host_A": 0.02, "guest_Bader_charge_e": 2.69, "levels": []}, "HSE06": {"levels": []}}], "at_the_boundary": [{"form": "in place of Hf, 1.1 Å from the plane", "such_places_per_nm2": 14.58, "r²SCAN": {"site_without_the_guest": {"neighbours": "7 O at a mean 2.15 Å", "Voronoi_volume_A3": 9.3}, "guest_to_neighbours_A": {"O": [2.06, 2.06, 2.14, 2.2, 2.2, 2.21, 2.24]}, "guest_Voronoi_volume_A3": 9.4, "largest_move_of_the_host_A": 0.02, "guest_Bader_charge_e": 2.69, "levels": [{"eV": 4.83, "filling": 0.0, "share_on_the_guest": 0.15, "share_within_3.2_A": 0.25}, {"eV": 4.86, "filling": 0.0, "share_on_the_guest": 0.15, "share_within_3.2_A": 0.24}], "segregation_energy_eV": 0.0}, "HSE06": {"levels": [{"eV": 5.95, "filling": 0.0, "share_on_the_guest": 0.15, "share_within_3.2_A": 0.25}, {"eV": 5.99, "filling": 0.0, "share_on_the_guest": 0.14, "share_within_3.2_A": 0.24}]}}, {"form": "in place of Hf, 3.9 Å from the plane", "such_places_per_nm2": 14.58, "r²SCAN": {"site_without_the_guest": {"neighbours": "7 O at a mean 2.15 Å", "Voronoi_volume_A3": 9.2}, "guest_to_neighbours_A": {"O": [2.05, 2.06, 2.15, 2.16, 2.18, 2.25, 2.26]}, "guest_Voronoi_volume_A3": 9.4, "largest_move_of_the_host_A": 0.02, "guest_Bader_charge_e": 2.69, "levels": [{"eV": 4.83, "filling": 0.0, "share_on_the_guest": 0.13, "share_within_3.2_A": 0.23}], "segregation_energy_eV": 0.0}}], "lowest_form": {"segregation_energy_eV": {"r²SCAN": 0.0, "HSE06": 0.0, "DD-PBE0": 0.0, "PBEsol": 0.0}, "agreement": "In r²SCAN, HSE06, DD-PBE0 and PBEsol the value is within 0.05 eV of zero."}, "cohesion": {"method": "The cell is parted at the weakest cut that was found for the clean boundary (others may be as weak) by 13 Å of vacuum, with a dipole correction, and relaxed. The change in the work of separation is the guest's energy on the faces less that in its lowest form at the boundary (Rice and Wang's measure), so a positive one strengthens it and a negative one embrittles it. This is ideal brittle parting, with no plasticity, and it matters only as far as the guest gathers there. r²SCAN relaxed 2 of the potential's forms on the faces.", "lab_check": "Too few measurements could be compared to pass or fail our changes to cohesion in oxides. r²SCAN had the wrong sign for the only guest with a value, which loose tests find to strengthen Al₂O₃'s boundaries.", "with_the_guest_in_its_lowest_form_on_or_just_under_either_face": {"form": "in place of Hf, 1.0 Å beneath the outermost plane of a face that ends in O, though open to the vacuum", "r²SCAN": {"site_without_the_guest": {"neighbours": "6 O at a mean 2.13 Å", "Voronoi_volume_A3": 13.0}, "guest_to_neighbours_A": {"O": [1.95, 1.97, 2.13, 2.23, 2.27, 2.37]}, "largest_move_of_the_host_A": 0.05, "guest_Bader_charge_e": 2.59, "levels": [{"eV": 0.21, "filling": 1.0, "share_on_the_guest": 0.01, "share_within_3.2_A": 0.16}, {"eV": 0.23, "filling": 1.0, "share_on_the_guest": 0.0, "share_within_3.2_A": 0.0}, {"eV": 0.25, "filling": 1.0, "share_on_the_guest": 0.0, "share_within_3.2_A": 0.09}, {"eV": 0.27, "filling": 1.0, "share_on_the_guest": 0.0, "share_within_3.2_A": 0.0}], "segregation_energy_eV": -0.18}, "HSE06": {"levels": [{"eV": 0.22, "filling": 1.0, "share_on_the_guest": 0.01, "share_within_3.2_A": 0.15}, {"eV": 0.24, "filling": 1.0, "share_on_the_guest": 0.0, "share_within_3.2_A": 0.0}, {"eV": 0.27, "filling": 1.0, "share_on_the_guest": 0.0, "share_within_3.2_A": 0.1}, {"eV": 0.29, "filling": 1.0, "share_on_the_guest": 0.0, "share_within_3.2_A": 0.0}]}, "change_in_work_of_separation_eV_per_guest": {"r²SCAN": -0.17, "HSE06": -0.16, "DD-PBE0": -0.16, "PBEsol": -0.16}, "at_this_coverage": {"r²SCAN": {"J_m2": -0.02, "percent_of_the_clean_work": -0.7}}, "agreement": "The methods agree on the sign. In r²SCAN, HSE06, DD-PBE0 and PBEsol it lowers the work of separation of the boundary. They span 0.01 eV, or 6% of the largest."}, "with_the_guest_left_where_that_cut_finds_it": "the same form"}, "structure": {"about": "The lowest form at the boundary, relaxed in r²SCAN, in Å, from the guest outwards. The boundary is normal to z.", "cell": [[10.363, 5.295, 0.0], [0.0, 10.59, 0.0], [0.0, 0.0, 30.297]], "atoms": "Zr 0.00 0.00 0.00; O -1.08 0.03 -1.75; O 1.51 0.93 -1.05; O 0.66 -1.73 -1.06; O -1.53 -1.31 0.87; O 1.07 -1.31 1.41; O -1.50 1.35 0.88; O 1.10 1.35 1.41; Hf -0.43 -1.72 -2.79; Hf 2.17 2.65 0.00; Hf 2.16 -2.66 0.00; Hf 2.59 -0.01 2.27; Hf -2.59 -0.01 2.27; Hf -0.43 2.64 2.27; Hf -0.43 -2.65 2.27; O -1.09 0.92 3.32; O -1.94 -2.61 -1.74; O -1.94 2.68 -1.74; O 0.66 3.57 -1.05; O 1.12 -0.35 -3.66; Hf -2.59 0.93 -2.79; Hf 2.60 0.93 -2.79; O -3.68 0.92 -1.05; O 3.66 -1.30 0.86; Hf -3.02 2.64 0.00; Hf -3.02 -2.65 0.00; O 3.69 1.35 0.86; O -1.93 -1.72 3.33; O 1.51 0.04 4.01; O -1.49 -3.95 0.86; O 1.10 -3.95 1.40; O -1.53 3.99 0.87; O 1.07 4.00 1.40; O 1.04 2.29 -3.66; O 4.10 0.04 -1.74; O -1.55 -0.49 -4.18; O 3.24 -2.61 -1.74; O -4.09 1.35 1.40; O -4.12 -1.30 1.41; Hf -0.43 3.58 -2.79; O 3.25 2.69 -1.74; O 1.51 -4.38 -1.05; O 0.65 -2.61 4.01; O 1.04 -3.00 -3.66; O 0.65 2.69 4.01; O -1.47 2.15 -4.18; O -4.52 -1.72 -1.05; O 3.25 -1.72 3.32; Hf 0.00 0.87 -5.05; Hf 0.00 0.93 5.06; Hf 5.18 -0.01 0.00; O -1.93 3.57 3.32; Hf 0.00 5.29 0.00; O 4.09 0.93 3.32; O -1.47 -3.14 -4.18; O -3.67 0.04 4.01; O -4.06 -0.35 -3.66; O 3.66 3.99 0.86; O 3.63 -0.49 -4.18; O -1.09 -4.37 3.32; O -1.08 -5.26 -1.74; Hf 2.16 -1.71 5.06; Hf 4.75 -1.71 -2.79; Hf 2.16 -1.78 -5.05; Hf -2.59 -4.36 -2.79; O -3.68 -4.37 -1.05; O -4.08 -3.95 1.40; O 3.25 3.57 3.32; Hf 4.75 2.64 2.27; Hf 4.75 -2.65 2.27; O -4.14 2.30 -3.66; O 3.71 2.16 -4.18; O -1.47 -0.35 5.93; Hf -3.02 -1.71 5.06; Hf -3.02 -1.78 -5.05; O 0.65 -0.89 -6.09; O 1.12 4.94 -3.66; O -4.14 -3.00 -3.66; Hf 2.59 5.29 2.27; Hf -2.59 -5.30 2.27; O 3.71 -3.14 -4.18; O 1.52 1.76 -6.09; Hf 2.16 3.52 -5.05; O -1.55 2.30 5.93; O 1.04 -0.49 6.45; Hf 2.16 3.58 5.06; Hf 4.75 3.58 -2.79; O -4.53 -2.61 4.01; O -4.53 2.68 4.01; Hf 0.00 -4.36 5.06; Hf 0.00 -4.43 -5.05; O -1.55 -3.00 5.93; O 1.51 5.33 4.01; Hf -3.02 3.52 -5.05; O 1.12 2.16 6.45; Hf -3.02 3.58 5.06; O -1.07 0.88 -6.79; O 4.10 5.33 -1.74; O 3.71 -0.35 5.93; O 1.52 -3.53 -6.09; O 1.12 -3.14 6.45; O -1.94 -1.77 -6.79; Hf -5.18 0.87 -5.05; Hf 2.59 6.23 -2.79; Hf -5.18 0.93 5.06; O -1.55 -5.79 -4.18; O 3.63 2.30 5.93; O -3.67 1.76 -6.09; O 3.63 4.80 -4.18; Hf 5.18 5.29 0.00; Hf -0.43 -1.78 7.32; O 0.65 4.41 -6.09; O -3.67 -5.26 4.01; O 3.63 -3.00 5.93; O -4.53 -0.89 -6.09; O 3.69 6.64 0.87; O -4.14 -0.49 6.45; O 3.24 -1.77 -6.79; Hf -2.59 0.87 7.32; Hf 2.59 0.87 7.32; O -4.06 -5.65 -3.66; Hf -0.43 -0.87 -7.83; O -1.94 3.53 -6.79; O -4.12 -6.60 1.40; O -4.06 2.16 6.45; O -3.67 -3.53 -6.09; O 4.11 0.88 -6.79; O 1.04 4.80 6.45; Hf -0.43 3.52 7.32; O 4.09 6.22 3.32; O -1.08 -4.41 -6.79; O -4.06 -3.14 6.45; O 3.24 3.53 -6.79; O -1.47 -5.65 5.93; O -4.52 -7.02 -1.05; Hf -2.59 1.77 -7.83; Hf 2.59 1.77 -7.83; Hf -5.18 -4.36 5.06; Hf -5.18 -4.43 -5.05; O 3.71 4.94 5.93; O -1.08 1.76 8.36; O -1.94 -0.89 8.36; O 1.12 0.49 -8.70; Hf 4.75 -1.78 7.32; Hf -2.59 -4.43 7.32; Hf -2.59 -3.52 -7.84; Hf 2.59 -3.52 -7.84; O 3.24 -0.89 8.36; Hf -0.43 4.42 -7.83; O 1.04 -2.16 -8.70; O -1.08 -3.53 8.36; Hf 4.75 -0.87 -7.83; O 1.52 0.88 9.06; O 0.65 -1.76 9.06; O 1.04 3.14 -8.70; O -1.55 0.35 -9.22; Hf 4.75 3.52 7.32; O 4.11 1.76 8.36; O -4.14 -5.79 6.45; O -4.06 0.49 -8.70; O -1.47 -2.30 -9.22; O 0.65 3.53 9.06; O -4.53 -6.18 -6.09; O -1.47 2.99 -9.22; O -3.67 0.88 9.06; O -4.14 -2.16 -8.70; Hf 2.59 6.16 7.32; O 3.63 0.35 -9.22; O 3.24 4.41 8.36; O 4.11 6.18 -6.79; O -4.14 3.14 -8.70; Hf 4.75 4.42 -7.83; O 1.52 -4.41 9.06; O 3.71 -2.30 -9.22; Hf 0.00 1.71 -10.09; Hf 0.00 1.78 10.10; O -4.53 -1.76 9.06; Hf 2.16 -0.94 -10.09; Hf 2.16 -0.87 10.10; O 3.71 2.99 -9.22; O 1.12 5.78 -8.70; O -1.94 -6.18 8.36; Hf -3.02 -0.94 -10.09; O -1.55 -4.95 -9.22; Hf -3.02 -0.87 10.10; Hf 0.00 -3.52 10.10; Hf 0.00 -3.59 -10.09; O -3.67 -4.41 9.06; O -4.06 -4.81 -8.70; O -1.47 0.49 10.97; O 0.65 -0.04 -11.14; Hf 2.16 4.36 -10.09; Hf 2.16 4.42 10.10; O -1.55 -2.16 10.97; O 3.63 5.64 -9.22; Hf -5.18 1.71 -10.09; Hf -5.18 1.78 10.10; O -1.55 3.14 10.97; O 1.51 2.61 -11.14; O 1.04 0.35 11.49; O 1.51 -2.69 -11.14; O 3.71 0.49 10.97; O 4.11 7.06 8.36; O 3.63 -2.16 10.97; O 1.12 -2.30 11.49; Hf -5.18 -3.52 10.10; Hf -5.18 -3.59 -10.09; O 1.12 3.00 11.49; O 3.63 3.14 10.97; O -1.09 1.72 -11.83; O -3.67 2.61 -11.14; O -1.93 -0.93 -11.83; O -4.53 -0.04 -11.14; O -3.67 -2.69 -11.14; O -1.47 -4.81 10.97; Hf -3.02 -6.17 10.10; O -4.14 0.35 11.49; Hf -3.02 -6.23 -10.09; O 3.25 -0.93 -11.83; O 0.65 5.25 -11.14; O -4.53 -7.06 9.06; Hf -0.43 -0.94 12.36; O -4.06 -2.30 11.49; O -1.09 -3.58 -11.83; O -4.06 3.00 11.49; O 4.09 1.72 -11.83; Hf -2.59 1.71 12.36; Hf 2.59 1.71 12.36; O 1.04 5.64 11.49; Hf -0.43 0.00 -12.88; O 3.71 5.78 10.97; O 3.25 4.37 -11.83; Hf -0.43 4.36 12.36; Hf -2.59 -3.58 12.36; Hf 2.59 -3.58 12.36; O -4.53 -5.34 -11.14; O -4.14 -4.95 11.49; Hf 4.75 -0.94 12.36; Hf 2.59 -2.65 -12.88; Hf -2.59 -2.65 -12.88; Hf 2.59 2.65 -12.88; Hf -2.59 2.65 -12.88; O -1.93 -6.22 -11.83; O -1.94 -0.04 13.41; O -1.08 2.61 13.41; O -1.08 -2.69 13.41; Hf 4.75 0.00 -12.88; O 3.24 -0.04 13.41; O 1.10 1.30 -13.74; O 1.07 -1.35 -13.74; Hf -0.43 -5.29 -12.88; Hf 4.75 4.36 12.36; O 0.66 -0.93 14.10; O 4.10 2.61 13.41; O 4.10 -2.69 13.41; O 1.50 1.72 14.10; O 1.07 3.94 -13.74; O 4.09 7.01 -11.83; O 1.10 -4.00 -13.74; O -4.08 1.30 -13.74; O -4.12 -1.35 -13.74; O -1.49 1.30 -14.28; O -1.52 -1.35 -14.28; O -1.94 -5.34 13.41; O 1.50 -3.58 14.10; O -3.68 1.72 14.10; Hf 4.75 5.30 -12.88; O 3.24 5.25 13.41; O 0.66 4.37 14.10; O 3.66 -1.35 -14.28; O 3.69 1.30 -14.28; O -4.52 -0.93 14.10; O -4.08 -4.00 -13.74; O -1.52 3.94 -14.28; O -1.49 -4.00 -14.28; O -3.68 -3.58 14.10; O 3.66 3.94 -14.28; Hf 2.16 0.00 -15.15; Hf 0.00 -2.65 -15.15; Hf 0.00 2.65 -15.15; Hf -3.02 0.00 -15.15; O -4.12 -6.65 -13.74; O -4.52 -6.22 14.10; O 3.69 6.59 -14.28; Hf 2.16 5.30 -15.15; Hf 5.18 -2.65 -15.15; Hf 5.18 2.65 -15.15; Hf -3.02 -5.29 -15.15"}, "run_times": ["relaxations with the learned potential PET-MAD, which propose the guest's sites, 3 runs (240 to 288 atoms): 204 to 353 s each on 16 vCPUs (AMD EPYC, Intel Xeon).", "r²SCAN relaxation, 12 runs (240 to 288 atoms): 183 to 868 s each on 16 vCPUs (AMD EPYC, AMD EPYC 9755, Intel Xeon, Intel Xeon 6975P-C).", "r²SCAN single point, with a search for lower electronic states, in the DFT code (240 atoms): 31 s on one H200.", "r²SCAN single point, with a search for lower electronic states, in the DFT code (240 atoms): 1,499 s on 16 vCPUs (Intel Xeon).", "r²SCAN band edges of the perfect crystal (12 atoms): 5 s on 16 vCPUs (AMD EPYC).", "HSE06 stresses of the perfect crystal, for its lattice, in the DFT code (12 atoms): 42 s on 16 vCPUs (AMD EPYC).", "HSE06 single point, with a search for lower electronic states, in the DFT code, 5 runs (240 to 288 atoms): 86 to 193 s each on one H100.", "HSE06 single point, with a search for lower electronic states, in the DFT code (240 atoms): 90 s on one H200.", "HSE06 band edges of the perfect crystal (12 atoms): 14 s on 16 vCPUs (AMD EPYC).", "r²SCAN electronic permittivity of the perfect crystal (12 atoms): 29 s on 16 vCPUs (AMD EPYC).", "DD-PBE0 stresses of the perfect crystal, for its lattice, in the DFT code (12 atoms): 34 s on 16 vCPUs (AMD EPYC).", "DD-PBE0 single point, with a search for lower electronic states, in the DFT code, 5 runs (240 to 288 atoms): 98 to 290 s each on one H100.", "DD-PBE0 single point, with a search for lower electronic states, in the DFT code (240 atoms): 104 s on one H200.", "DD-PBE0 band edges of the perfect crystal (12 atoms): 16 s on 16 vCPUs (AMD EPYC).", "PBEsol stresses of the perfect crystal, for its lattice, in the DFT code (12 atoms): 10 s on 16 vCPUs (AMD EPYC).", "PBEsol single point, with a search for lower electronic states, in the DFT code, 5 runs (240 to 288 atoms): 16 to 38 s each on one H100.", "PBEsol single point, with a search for lower electronic states, in the DFT code (240 atoms): 18 s on one H200.", "PBEsol band edges of the perfect crystal (12 atoms): 4 s on 16 vCPUs (AMD EPYC).", "r²SCAN single point, with a search for lower electronic states, in the DFT code (288 atoms): 868 s on 32 vCPUs (Intel Xeon).", "r²SCAN single point, with a search for lower electronic states, in the DFT code, 4 runs (288 atoms): 38 to 61 s each on one H100.", "r²SCAN relaxation, 4 runs (288 atoms): 18 to 26 s each on one H100."]}